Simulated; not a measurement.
{"defect": "a vacancy of O", "place": "4.7 Å into the amorphous GeO₂ from interface 1, Ge(111) under GeO₂", "stack": "GeO₂ on Ge(111)", "series": ["the O vacancy in a stack of GeO₂ on Ge(111), by its depth at interface 1, Ge(111) under GeO₂"], "model": "The clean cell has 187 atoms and is 12.0 × 10.6 Å in the plane. It repeats 16 Å of Ge and 12 Å of amorphous GeO₂, with no vacuum. In the plane the Ge has r²SCAN's lattice constant (a = 5.677 Å). The film is one small, fully bonded network of about 3.7 g/cm³, which stands in for the glass. The channel's atoms with one, two and three bonds to O number 7, 0 and 1 at interface 1, and 7, 0 and 1 at interface 2. The cell is one of 48 networks that were annealed by switching bonds under a model of springs, with four H atoms on chosen sorts of site. The learned potential PET-MAD relaxed the lowest, and r²SCAN chose among eight for a low energy, a clean gap, a small field in the channel and a usual density. The cell was aged until 47 anneals and pushes with PET-MAD proposed nothing that r²SCAN put 0.01 eV lower. r²SCAN then relaxed its atoms and its period. A real interface has many local structures, and this is only one.", "method": "Plane-wave PAW DFT in our DFT code, with waves that fade out about a cutoff of 510 eV and end at 561, the one k-point (¼, ¼, ¼) and 0.01 eV of Gaussian smearing. The meta-GGA r²SCAN and the screened hybrid HSE06 each relaxed all the atoms, at a fixed lattice. The learned potential PET-MAD, which knows no charge, relaxed 48 starts near this site and proposed 14 forms. Rough neutral single points, and then the relaxed states' orbitals, suggested which charges could be stable with the Fermi level between about -1.6 and 1.8 eV on HSE06's scale below. No charge past ±4 was tried, nor past ±2 in a cell that differs from the clean one only by an O atom or an added H. r²SCAN relaxed the likeliest forms, and some that were built by rule, with the charge +2, +1, 0, −1 or −2. In each charge that it held, it also relaxed any new form among the lowest two that another learned potential found from those forms and 32 or more distortions. That search had two rounds, whose starts and forms are counted together, repeats included. The second had more and other distortions, and handed up to twice as many forms to r²SCAN. HSE06 relaxed the lowest of them and further starts, with the charge +2, +1 or 0. Each charge's lowest state was then solved again, in every functional, with a free spin and a search for lower electronic states. A charge counts only if it stays at the defect. Its periodic images are removed by this study's own solution of Komsa and Pasquarello's model, with a Gaussian charge and a fitted dipole between layers of calculated permittivity, lined up at the far atoms. As a check, HSE06 relaxed each state again in a cell of twice the area, without that search. A layer's band edges are calculated apart, in the same functional on a k-mesh, and lined up by the potential at its inner atoms. They are the bulk material's, and lack a thin layer's confinement, though a monolayer's are those of the lone sheet. A crystal's have r²SCAN's shift from spin–orbit coupling, which nothing else has, and a glass's lie in the tails of its bands. No energy has vibrations or temperature.", "known_errors": "Against 10 measured levels of dangling bonds at Si and SiC under SiO₂, HSE06 was 0.58 eV off on average (28% of the gap). That failed our check, as it did no better between like cases than predicting no change. On Si its +1/0 levels were on average 0.31 eV too low (28%), and its 0/−1 levels 0.13 eV too high (12%). On SiC those of a C adatom over a second-layer C, which may not be the measured centre, were 2.01 eV too high (62%). Against 46 measured levels of main-group defects in bulk crystals, placed in the middle of such stacks' channels, HSE06 gave a value for 43, and was 0.13 eV off on average (7% of the gap). That missed our marks, but beat predicting no change between like cases. Against 24 measured levels of transition metals placed likewise, HSE06 was 0.18 eV off on average (13% of the gap). That passed our check. Against 9 measured levels in insulators, which are less surely assigned, HSE06 gave a value for 7, and was 0.54 eV off on average (8% of the insulator's calculated gap), mostly too low. That missed our marks, but beat predicting no change between like cases. Against 36 measured valence offsets at insulators, HSE06 was 0.73 eV off on average (36% of their size), mostly too low. That missed our marks, but beat predicting no change between like cases. HSE06's isotropic hyperfine couplings were a median of 22% from 9 measured ones. That missed our marks, but beat predicting no change between like cases. This stack's HSE06 barrier for holes from Ge into amorphous GeO₂, as a mean over its interfaces, is 0.59 eV (15%) under the median of 3 laboratories' measurements, which span 0.9 eV. A 4×4 k-mesh moved r²SCAN's formation energies of seven defects by up to 0.03 eV (about 1%) in a stack on Si that is 12 Å wide, and a Si vacancy's by 0.18 eV (about 5%) in one of 11 Å. The search for forms had one round unless the method says two, and it can miss a lower one, above all in a glass. After one round, a harder search put some charge over 0.1 eV lower in r²SCAN in 18 of 70 random defects, by 0.55 eV on average (19% of those formation energies) and up to 1.3. After two, a third round did so in 8 of 50 others, by 0.47 eV on average (23% of those formation energies) and up to 1.0. A state with fewer than two unpaired electrons had our DFT code's light search for lower electronic states, and its standard one lowered none of 180 such states. In 139 defects, VASP's r²SCAN levels on the same structures differed by 0.02 eV on average (0.8% of the first layer's HSE06 gap).", "notes": ["The defect may have further levels in its own layer's wider gap, since a charge whose orbital lies in the bands of Ge can't be kept on it here.", "At a level outside the gap of Ge, one of the two charges would in time give its carrier to those bands. It stays at the defect here, since this thin cell's gap is wider or its own atoms hold it."], "conventions": "Edges, levels and orbitals count from each functional's own valence edge of Ge, where that layer comes nearest to the defect. A formation energy has the Fermi level there, and exchanges atoms with O₂ molecules. Atoms keep their numbers in the clean stack. The near atoms' places count from the defect's centre, with z across the layers. Each is at its periodic image nearest that, so a bond may cross the cell's edge. An IAO charge is an atom's charge in our DFT code's intrinsic atomic orbitals. A distortion includes any shift of whole layers against each other, which so small a cell can exaggerate.", "the_site_in_the_clean_stack_in_HSE06": {"atoms": [{"atom": "O126", "bonds_angstrom": ["Ge 1.738", "Ge 1.738"], "bond_angles_degrees": [126.8], "iao_charge": -0.83}], "distances_between_its_neighbours_angstrom": [3.11]}, "band_edges_eV": {"HSE06": {"Ge": {"valence": 0.0, "conduction": 0.67}, "amorphous GeO₂": {"valence": -3.44, "conduction": 1.75}}, "HISS": {"Ge": {"valence": 0.0, "conduction": 0.93}, "amorphous GeO₂": {"valence": -3.94, "conduction": 2.34}}, "TASK": {"Ge": {"valence": 0.0, "conduction": 0.73}, "amorphous GeO₂": {"valence": -3.03, "conduction": 2.2}}, "r²SCAN": {"Ge": {"valence": 0.0, "conduction": 0.26}, "amorphous GeO₂": {"valence": -2.76, "conduction": 1.18}}, "G₀W₀ from HSE06, in the bulk crystal, on HSE06's scale, with no like correction to the defect's levels": {"known_error": "G₀W₀'s edges aren't shown to be better than the hybrids'.", "Ge": {"valence": -0.51, "conduction": 0.27}}}, "lowest held charges as the Fermi level rises through the gap of Ge": {"HSE06": ["0"], "HISS": ["0"], "TASK": ["0"], "r²SCAN": ["0"]}, "charge_transition_levels": [{"charges": "+2/+1", "eV": {"HSE06": -0.18, "HISS": -0.14, "TASK": -0.71, "r²SCAN": -0.41}, "against Ge": {"under the valence edge": ["HSE06", "HISS", "TASK", "r²SCAN"]}, "in_HSE06": {"both_charges_can_be_the_lowest": false, "mass_weighted_distortion_angstrom_root_u": 14.7, "note": "The two charges differ in their bonds, so the distortion and any relaxation energy include that rebonding, which may have a barrier.", "from the edges of Ge, eV": {"over_valence": -0.18, "under_conduction": 0.84}, "from the edges of amorphous GeO₂, eV": {"over_valence": 3.26, "under_conduction": 1.93}, "eV in a cell of twice the area": -0.21}}, {"charges": "+2/0", "eV": {"HSE06": -0.91, "HISS": -0.85, "TASK": -1.35, "r²SCAN": -1.09}, "against Ge": {"under the valence edge": ["HSE06", "HISS", "TASK", "r²SCAN"]}, "in_HSE06": {"both_charges_can_be_the_lowest": true, "mass_weighted_distortion_angstrom_root_u": 21.7, "note": "The two charges differ in their bonds, so the distortion and any relaxation energy include that rebonding, which may have a barrier.", "from the edges of Ge, eV": {"over_valence": -0.91, "under_conduction": 1.58}, "from the edges of amorphous GeO₂, eV": {"over_valence": 2.52, "under_conduction": 2.67}, "eV in a cell of twice the area": -0.93}}, {"charges": "+1/0", "eV": {"HSE06": -1.65, "HISS": -1.57, "TASK": -1.99, "r²SCAN": -1.77}, "against Ge": {"under the valence edge": ["HSE06", "HISS", "TASK", "r²SCAN"]}, "in_HSE06": {"both_charges_can_be_the_lowest": false, "mass_weighted_distortion_angstrom_root_u": 18.3, "note": "The two charges differ in their bonds, so the distortion and any relaxation energy include that rebonding, which may have a barrier.", "from the edges of Ge, eV": {"over_valence": -1.65, "under_conduction": 2.32}, "from the edges of amorphous GeO₂, eV": {"over_valence": 1.78, "under_conduction": 3.4}, "at the fixed atoms of charge +1": {"vertical_level_eV": 0.84, "relaxation_energy_eV": 2.49}, "eV in a cell of twice the area": -1.65}}], "U = E(q+1) + E(q−1) − 2E(q), in eV, by q": {"+1": {"HSE06": -1.48, "HISS": -1.44, "TASK": -1.28, "r²SCAN": -1.37}}, "charge_states": [{"charge": "+2", "formation_energy_eV": {"HSE06": 4.81, "HISS": 5.03, "r²SCAN": 5.28}, "in_HSE06": {"net_spin_moment_mu_B": 0, "atoms": [{"atom": "Ge124", "bonds_angstrom": {"O139": 1.695, "O161": 1.717, "O182": 1.734, "O128": 1.919}, "bond_angles_degrees": [103.3, 104.7, 105.4, 110.9, 115.5, 117.5], "iao_charge": 1.67, "iao_charge_in_the_clean_stack": 1.68}, {"atom": "Ge115", "bonds_angstrom": {"O132": 1.721, "O142": 1.727, "O150": 1.776, "O158": 1.919}, "bond_angles_degrees": [83.9, 99.8, 103.9, 110.4, 126.8, 133.1], "iao_charge": 1.64, "iao_charge_in_the_clean_stack": 1.67}], "distances_across_the_defect_angstrom": {"Ge124–Ge115": 5.02}, "new_bonds_angstrom": {"Ge115–O158": 1.92, "Ge124–O128": 1.92}, "largest_move_of_a_host_atom_angstrom": {"within 5 Å": 1.25, "beyond": 0.59}, "included_correction_for_periodic_images_eV": 0.26, "near_atoms_angstrom": {"O161": [2.28, -0.04, -1.4], "O173": [-1.36, -1.26, 1.94], "Ge115": [-1.75, 0.81, -2.08], "O182": [1.03, -2.46, -1.12], "O150": [-1.97, -0.95, -1.94], "Ge124": [2.43, -1.57, -0.62], "O132": [-0.37, 1.8, -2.35], "O142": [-2.59, 1.32, -0.66], "O172": [0.1, 2.74, 1.32], "O139": [2.68, -1.37, 1.04], "O127": [-1.73, 1.37, 2.88], "Ge111": [-0.81, -2.89, 2.28], "Ge112": [-1.66, -0.29, 3.38], "Ge122": [-0.42, 2.51, 2.97], "O181": [0.89, -2.86, 2.6], "Ge97": [2.29, -1.86, 2.69], "Ge114": [0.68, -3.03, -2.74], "O158": [-2.49, 0.56, -3.83], "O128": [3.93, -2.63, -1.18]}}, "change of HSE06's formation energy in a cell of twice the area, eV": 0.04}, {"charge": "+1", "formation_energy_eV": {"HSE06": 4.63, "HISS": 4.89, "r²SCAN": 4.87}, "in_HSE06": {"net_spin_moment_mu_B": 1, "atoms": [{"atom": "Ge124", "bonds_angstrom": {"O139": 1.697, "O161": 1.712, "O182": 1.73, "O128": 1.906}, "bond_angles_degrees": [105.0, 106.1, 106.2, 108.9, 115.1, 115.8], "iao_charge": 1.66, "iao_charge_in_the_clean_stack": 1.68}, {"atom": "Ge115", "bonds_angstrom": {"O142": 1.758, "O132": 1.78, "O150": 1.784}, "bond_angles_degrees": [104.3, 110.5, 112.4], "iao_charge": 1.29, "iao_charge_in_the_clean_stack": 1.67}], "distances_across_the_defect_angstrom": {"Ge124–Ge115": 4.29}, "new_bonds_angstrom": {"Ge124–O128": 1.91}, "largest_move_of_a_host_atom_angstrom": {"within 5 Å": 1.2, "beyond": 0.66}, "hirshfeld_spins": {"Ge115": 0.61}, "hyperfine_couplings_MHz": [{"atom": "Ge115", "isotope": "Ge-73", "isotropic": -725.9, "principal_values": [-769.5, -704.5, -703.8]}, {"atom": "O150", "isotope": "O-17", "isotropic": -111.6, "principal_values": [-136.1, -99.7, -98.9]}, {"atom": "O132", "isotope": "O-17", "isotropic": -101.7, "principal_values": [-131.8, -86.9, -86.3]}, {"atom": "O142", "isotope": "O-17", "isotropic": -101.0, "principal_values": [-120.6, -91.4, -91.0]}], "localised_orbitals": [{"eV": -1.9, "spin": "up", "filling": 1.0, "share_on_the_near_atoms": 0.4, "largest_shares": {"Ge115": 0.24, "O132": 0.05, "O150": 0.04, "O142": 0.04}}, {"eV": 0.61, "spin": "down", "filling": 0.0, "share_on_the_near_atoms": 0.72, "largest_shares": {"Ge115": 0.43, "O132": 0.08, "O150": 0.07}}], "included_correction_for_periodic_images_eV": 0.11, "near_atoms_angstrom": {"Ge115": [-1.35, 0.54, -0.91], "O173": [-1.31, -1.27, 1.95], "O132": [-0.61, 1.78, -1.95], "O161": [2.38, -0.01, -1.42], "O150": [-1.85, -0.87, -1.89], "O182": [0.95, -2.35, -1.18], "Ge124": [2.4, -1.55, -0.67], "O172": [-0.04, 2.75, 1.29], "O142": [-2.84, 1.09, -0.16], "O139": [2.54, -1.34, 1.01], "O127": [-1.77, 1.35, 2.92], "Ge112": [-1.66, -0.32, 3.38], "Ge111": [-0.76, -2.91, 2.3], "Ge122": [-0.47, 2.51, 2.95], "Ge97": [2.32, -1.85, 2.67], "O181": [0.92, -2.87, 2.69], "Ge114": [0.56, -2.99, -2.77], "O128": [3.82, -2.71, -1.18]}}, "change of HSE06's formation energy in a cell of twice the area, eV": 0.0}, {"charge": "0", "formation_energy_eV": {"HSE06": 2.98, "HISS": 3.32, "r²SCAN": 3.1}, "in_HSE06": {"net_spin_moment_mu_B": 0, "atoms": [{"atom": "Ge124", "bonds_angstrom": {"O161": 1.737, "O139": 1.748, "O182": 1.758, "Ge115": 2.473}, "bond_angles_degrees": [102.4, 103.1, 107.7, 108.9, 109.7, 124.7], "iao_charge": 1.31, "iao_charge_in_the_clean_stack": 1.68}, {"atom": "Ge115", "bonds_angstrom": {"O142": 1.747, "O132": 1.77, "O150": 1.771, "Ge124": 2.473}, "bond_angles_degrees": [97.8, 99.6, 103.2, 109.8, 114.6, 132.1], "iao_charge": 1.25, "iao_charge_in_the_clean_stack": 1.67}], "distances_across_the_defect_angstrom": {"Ge124–Ge115": 2.47}, "new_bonds_angstrom": {"Ge115–Ge124": 2.47}, "largest_move_of_a_host_atom_angstrom": {"within 5 Å": 0.88, "beyond": 0.47}, "included_correction_for_periodic_images_eV": 0.0, "near_atoms_angstrom": {"Ge124": [1.0, -0.59, -0.46], "Ge115": [-1.15, 0.46, -1.08], "O139": [1.59, -0.76, 1.18], "O161": [2.27, 0.31, -1.23], "O182": [0.89, -2.19, -1.19], "O142": [-2.47, 1.09, -0.11], "O173": [-1.39, -1.33, 1.96], "O132": [-0.51, 1.73, -2.12], "O150": [-1.9, -0.89, -1.94], "O172": [0.19, 2.78, 1.28], "O127": [-1.67, 1.38, 2.81], "Ge97": [2.07, -1.69, 2.57], "Ge112": [-1.67, -0.28, 3.35], "Ge111": [-0.84, -2.96, 2.33], "Ge122": [-0.37, 2.53, 2.91], "Ge114": [0.67, -2.94, -2.73], "O181": [0.83, -2.91, 2.79]}}, "change of HSE06's formation energy in a cell of twice the area, eV": 0.0, "higher_forms_without_the_electronic_search": {"r²SCAN": [{"eV_higher": 1.49, "net_spin_moment_mu_B": 0, "new_bonds_angstrom": {"Ge124–O128": 1.93}}]}}], "to_add_to_HSE06's_formation_energies_eV": {"with O from amorphous GeO₂ that is in equilibrium with the element Ge": -2.42}, "charges_tried_and_not_held": {"r²SCAN": {"−1": "an electron lay in the stack's own empty states, wholly or in part", "−2": "an electron lay in the stack's own empty states, wholly or in part"}}, "agreement_of_the_functionals": {"formation_energies_of_one_sign": "3 of 3"}, "run_times": ["r²SCAN relaxation in our DFT code, 12 runs (186 to 187 atoms): 116 to 840 s each on 16 vCPUs (AMD EPYC, Intel Xeon, Intel Xeon 6975P-C).", "search of the defect's forms with the learned potential PET-MAD, 2 runs (186 atoms): 199 to 222 s each on 16 vCPUs (AMD EPYC).", "r²SCAN single point with a search for lower states in our DFT code (187 atoms): 158 s on 16 vCPUs (AMD EPYC).", "r²SCAN rough single points on the proposed forms in our DFT code, 2 runs (186 atoms): 108 to 123 s each on 16 vCPUs (AMD EPYC).", "relaxations with a learned potential, and not DFT, 6 runs (186 atoms): 6 to 10 s each on one shared H100.", "r²SCAN single point with a search for lower states in our DFT code, 3 runs (186 atoms): 12 to 16 s each on one H100.", "r²SCAN relaxation in our DFT code, 4 runs (186 to 187 atoms): 14 to 17 s each on one H100.", "HSE06 relaxation in our DFT code (187 atoms): 456 s on 16 vCPUs (AMD EPYC).", "HSE06 single point with a search for lower states in our DFT code, 5 runs (186 to 187 atoms): 40 to 65 s each on one H100.", "HSE06 relaxation in our DFT code, 6 runs (186 to 373 atoms): 19 to 134 s each on one H100.", "HISS single point with a search for lower states in our DFT code, 3 runs (186 atoms): 56 to 57 s each on one H100.", "HISS single point with a search for lower states in our DFT code (187 atoms): 71 s on one H200.", "TASK single point with a search for lower states in our DFT code, 3 runs (186 atoms): 13 to 16 s each on one H100.", "TASK single point with a search for lower states in our DFT code (187 atoms): 157 s on 16 vCPUs (AMD EPYC).", "HSE06 relaxation in our DFT code (374 atoms): 2,540 s on 60 vCPUs (Intel Xeon)."]}